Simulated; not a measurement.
{"formula": "BaAgSbSe3", "space_group": "P2_1/m", "property": "relaxed structure and formation energy", "method": {"name": "r²SCAN+rVV10", "program": "dft"}, "notes": ["A learned potential took the relaxation's first steps, and DFT finished it. No distortion of lower symmetry was looked for, except any that an order of spins or orbitals brings, so the crystal may be unstable against one.", "The values with spin–orbit coupling rest on a further run, with no atom moved. All the others leave it out.", "The hull is built from a list of measured and predicted phases of these elements, in the same method. Most of those were relaxed by a learned potential and then loosely by DFT, which in a few left the potential's cell as it was.", "In our tests the cohesive energies of 22 transition metals missed by 0.4 eV per atom on average, and a compound carries its elements' errors in proportion.", "A label such as Se1 counts that element's sites, in the structure's order.", "r²SCAN+rVV10 puts Cu's and Ag's filled d levels too high, so such a compound's gap is typically 0.6 to 1.1 eV too narrow, and can close."], "structure": {"cell": {"a": 8.476, "b": 4.279, "c": 9.525, "beta": 106.27}, "sites": [["Ag", "2e", 0.0849, 0.25, 0.0901], ["Ba", "2e", 0.2125, 0.25, 0.7607], ["Sb", "2e", 0.6812, 0.25, 0.6463], ["Se", "2e", 0.0992, 0.25, 0.3807], ["Se", "2e", 0.5499, 0.25, 0.3465], ["Se", "2e", 0.7446, 0.25, 0.9718]], "relaxed_in": "r²SCAN+rVV10", "before_relaxation": {"source": "a calculated one from the Alexandria database", "space_group": "P2_1/m", "cell": {"a": 8.726, "b": 4.316, "c": 9.586, "beta": 105.32}, "sites": [["Ag", "2e", 0.0847, 0.25, 0.091], ["Ba", "2e", 0.2015, 0.25, 0.7556], ["Sb", "2e", 0.6758, 0.25, 0.6483], ["Se", "2e", 0.1076, 0.25, 0.3818], ["Se", "2e", 0.5525, 0.25, 0.3468], ["Se", "2e", 0.7516, 0.25, 0.9746]]}}, "values": {"formation_energy_eV_per_atom": -0.948, "energy_above_hull_meV_per_atom": 39, "cohesive_energy_eV_per_atom": 3.66, "band_gap_eV": 0.88, "gap_is_direct": false, "least_direct_gap_eV": 0.98, "density_g_per_cm3": 6.05, "volume_Å3_per_atom": 27.63, "magnetic_order": "none", "formation_energy_with_spin_orbit_eV_per_atom": -0.942, "band_gap_with_spin_orbit_eV": 0.8, "least_direct_gap_with_spin_orbit_eV": 0.91, "dimensions_of_bonding": 3, "is_polar": false, "nearest_neighbours_Å": {"Ag–Se": 2.74, "Sb–Se": 2.76, "Ba–Se": 3.27}, "neighbours": {"Ag": "4 Se (3 at 2.74 and 1 at 2.79 Å), 2 Ag at 2.87 Å and 2 Sb at 3.47 Å [AgSe₄ tetrahedron, angles 99 to 118°]", "Ba": "7 Se at 3.27 to 3.48 Å", "Sb": "6 Se at 2.76 to 2.99 Å and 2 Ag at 3.47 Å [SbSe₆ octahedron, angles 84 to 99°]", "Se1": "1 Ag at 2.74 Å, 2 Sb at 2.89 Å and 3 Ba (2 at 3.37 and 1 at 3.48 Å)", "Se2": "3 Sb (1 at 2.76 and 2 at 2.91 Å) and 2 Ba at 3.29 Å", "Se3": "3 Ag (2 at 2.74 and 1 at 2.79 Å), 1 Sb at 2.99 Å and 2 Ba at 3.27 Å"}, "shortest_distances_of_other_pairs_Å": {"Ag–Ba": 3.59}, "lowest_mixture_of_other_formulas": [{"formula": "BaSb2Se4", "space_group": "P2_1/c", "share_of_atoms": 0.583, "formation_energy_eV_per_atom": -0.944, "structure_is_from": "the Materials Project"}, {"formula": "BaAg2Se2", "space_group": "Pnma", "share_of_atoms": 0.417, "formation_energy_eV_per_atom": -1.047, "structure_is_by_analogy": true}], "energy_above_that_mixture_meV_per_atom": 39}, "notes_on_the_results": {"notes": ["Through its 4 Se, Ag shares edges with 2 Ag, 3 Ba and 2 Sb, and corners with 2 Ag (Ag–Se–Ag 103°), 3 Ba and 1 Sb. Through its 7 Se, Ba shares faces with 2 Ba, edges with 3 Ag, 2 Ba and 4 Sb, and corners with 3 Ag and 6 Sb. Through its 6 Se, Sb shares edges with 2 Ag, 4 Ba and 4 Sb, and corners with 1 Ag and 6 Ba.", "The formation energy is relative to fcc Ag, bcc Ba, rhombohedral Sb and trigonal Se.", "Another structure of this formula, one built by analogy with a form of BaAgSbS₃, in space group C2/c, lies 33 meV per atom below the crystal. That structure has a formation energy of −0.981 eV per atom and 29.1 Å³ per atom, and is listed with 24 atoms in its primitive cell. On its own mesh of k-points, that structure's gap is 1.3 eV in r²SCAN+rVV10.", "No moments survive from a start with parallel spins.", "The band gap is indirect, from Γ to the zone-boundary point k = (0.5, 0, −0.5). The least direct gap lies at the zone-boundary point k = (0.5, 0, −0.5). Here k is in the reciprocal axes of the conventional cell."], "on_the_method": {"known_error": "On compounds with a large volume per atom in our tests, it missed measured formation enthalpies by 0.06 eV per atom and volumes by 1.7% on average. Its competing phases and elements may have used any of our builds. Put on one zero, their energies agreed within 0.13 meV per atom in nine of ten, but about one magnetic run in fifty ended in another state."}}, "run_times": {"relaxation_and_ground_state": ["The learned potential PET-MAD, first guess at the structure, which DFT may not use (12 atoms): 15 s on 4 vCPUs (Intel Xeon).", "r²SCAN+rVV10 single point, 2 runs (12 atoms): 12 s (36 k-points) and 17 s (30 k-points, spin-polarised) on 4 vCPUs (AMD EPYC).", "r²SCAN+rVV10 single point, 2 runs (12 atoms): 10 s (144 k-points) and 21 s (120 k-points) on 16 vCPUs (Intel Xeon).", "r²SCAN+rVV10 relaxation (12 atoms, 60 k-points, 7 steps): 14 s on 16 vCPUs (AMD EPYC).", "r²SCAN+rVV10 single point with band energies, 2 runs (12 atoms, 72 k-points): 10 s (bands at 10 k-points) and 24 s (bands at 137 k-points) on 16 vCPUs.", "r²SCAN+rVV10+SOC single point with band energies (12 atoms, 36 k-points, bands at 11 k-points): 29 s on 16 vCPUs (Intel Xeon).", "Together these used 32 vCPU-minutes."]}}